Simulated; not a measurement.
{"formula": "CaGe(SO4)3", "space_group": "R3c", "property": "relaxed structure and formation energy", "method": {"name": "r²SCAN", "program": "dft", "known_error": "On oxides and halides in our tests, it missed measured formation enthalpies by 0.07 eV per atom and volumes by 1% on average. Its competing phases and elements may have used one too. Put on one zero, their energies agreed within 0.13 meV per atom in nine of ten, but about one magnetic run in fifty ended in another state."}, "notes": ["The hull is built from a list of measured and predicted phases of these elements, in the same method. Most of those were relaxed by a learned potential and then loosely by DFT, which in a few left the potential's cell as it was.", "A label such as O1 counts that element's sites, in the structure's order.", "Our list of phases has no other structure of this formula, so none was compared.", "The relaxed crystal is itself among the listed phases, one from the Materials Project.", "The gap in r²SCAN is typically 20 to 30% too narrow, by our tests."], "caution": "Some of these results are doubtful; see the notes after them.", "values": {"formation_energy_eV_per_atom": -1.736, "energy_above_hull_meV_per_atom": 4, "cohesive_energy_eV_per_atom": 4.61, "band_gap_eV": 3.48, "gap_is_direct": true, "least_direct_gap_eV": 3.48, "density_g_per_cm3": 2.92, "volume_Å3_per_atom": 13.4, "magnetic_order": "none", "dimensions_of_bonding": 3, "is_polar": true, "nearest_neighbours_Å": {"S–O": 1.43, "Ge–O": 1.89, "Ca–O": 2.27}, "neighbours": {"Ca": "6 O (3 at 2.27 and 3 at 2.33 Å)", "Ge": "6 O (3 at 1.89 and 3 at 1.90 Å) [GeO₆ octahedron]", "S": "4 O at 1.43 to 1.53 Å", "O1 and O3": "1 S at 1.43 to 1.44 Å and 1 Ca at 2.27 to 2.33 Å", "O2 and O4": "1 S at 1.52 to 1.53 Å and 1 Ge at 1.89 to 1.90 Å (S–O–Ge 134 to 135°)"}, "lowest_mixture_of_other_formulas": [{"formula": "Ge(SO4)2", "space_group": "P-3", "share_of_atoms": 0.647, "formation_energy_eV_per_atom": -1.385, "structure_is_from": "our own calculations"}, {"formula": "CaSO4", "space_group": "Cmcm", "share_of_atoms": 0.353, "formation_energy_eV_per_atom": -2.392, "structure_is_from": "the Materials Project"}], "energy_above_that_mixture_meV_per_atom": 4}, "structure": {"cell": {"a": 8.476, "c": 21.963}, "sites": [["Ca", "6a", 0, 0, -0.001], ["Ge", "6a", 0, 0, 0.2189], ["S", "18b", 0.0976, 0.3621, 0.2888], ["O", "18b", 0.0347, 0.2869, 0.9809], ["O", "18b", 0.1233, 0.2034, 0.2712], ["O", "18b", 0.1349, 0.482, 0.238], ["O", "18b", 0.2439, 0.4512, 0.3381]], "relaxed_in": "r²SCAN", "before_relaxation": {"source": "a calculated one from the Materials Project", "space_group": "R3c", "cell": {"a": 8.874, "c": 21.486}, "sites": [["Ca", "6a", 0, 0, 0], ["Ge", "6a", 0, 0, 0.2252], ["S", "18b", 0.075, 0.3621, 0.2888], ["O", "18b", 0.0101, 0.2429, 0.9671], ["O", "18b", 0.0785, 0.1929, 0.2835], ["O", "18b", 0.1481, 0.4685, 0.2346], ["O", "18b", 0.1911, 0.4466, 0.3463]]}}, "notes_on_the_results": {"notes": ["DFT reaches this structure both by itself and after a learned potential has taken the relaxation's first steps. No distortion of lower symmetry was looked for, except any that an order of spins or orbitals brings, so the crystal may be unstable against one.", "The crystal's relaxation moved far from the starting structure.", "Through its 6 O, Ca shares corners with 6 S. Through its 6 O, Ge shares corners with 6 S. Through its 4 O, S shares corners with 2 Ca and 2 Ge.", "The formation energy is relative to fcc Ca, diamond Ge, orthorhombic S₈ and O₂ molecules.", "No moments survive from a start with parallel spins.", "The band gap is direct, at Γ."]}, "run_times": {"relaxation_and_ground_state": ["The learned potential PET-MAD, first guess at the structure, which DFT may not use (34 atoms): 35 s on 4 vCPUs (AMD EPYC).", "r²SCAN single point, 2 runs (34 atoms, spin-polarised): 22 s (25 k-points) and 23 s (3×3×3 k-mesh) on 4 vCPUs (Intel Xeon 6975P-C).", "r²SCAN single point (34 atoms, 108 k-points): 10 s on 16 vCPUs (AMD EPYC).", "r²SCAN relaxation, 2 runs (34 atoms): 36 s (16 k-points, 8 steps) and 42 s (25 k-points, 7 steps) on 4 vCPUs (AMD EPYC).", "r²SCAN single point with band energies, 2 runs (34 atoms, 3×3×3 k-mesh): 20 s (bands at 3 k-points) and 37 s (bands at 35 k-points) on 4 vCPUs.", "Together these used 17 vCPU-minutes."]}}